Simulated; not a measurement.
{"formula": "CsPmTiSe4", "space_group": "P2_1/m", "property": "relaxed structure and formation energy", "method": {"name": "r²SCAN+rVV10", "program": "our DFT code"}, "notes": ["A learned potential took the relaxation's first steps, and DFT finished it. No distortion of lower symmetry was looked for, except any that an order of spins or orbitals brings, so the crystal may be unstable against one.", "The hull is built from a list of measured and predicted phases of these elements, in the same method. Most of those were relaxed by a learned potential and then loosely by DFT, which in a few left the potential's cell as it was.", "The density takes Pm's mass number as 145.", "A label such as Se1 counts that element's sites, in the structure's order.", "Our list of phases has no other structure of this formula, so none was compared.", "Pm is calculated as trivalent, with its 4f electrons held in the core, so their moment and levels are left out. Its PAW file is pslibrary's, regenerated with an added f projector that was set by agreement with VASP.", "Holding 4f in the core leaves false steps in formation energy from one lanthanide to the next. The energy above the hull mostly cancels these steps. A frozen 4f shell overstates the lanthanides' contraction. In our r²SCAN tests against measured cells, insulators' volumes were typically 2% too large with Pr or Nd and 1 to 2% too small with Dy to Tm, against 0.5% too large with Y, La or Lu.", "Promethium has no stable isotope, so this crystal is radioactive.", "The gap in r²SCAN+rVV10 is typically 20 to 30% too narrow, by our tests."], "structure": {"cell": {"a": 6.85, "b": 7.024, "c": 9.775, "beta": 109.44}, "sites": [["Cs", "2e", 0.2384, 0.25, 0.4401], ["Pm", "2e", 0.2796, 0.25, 0.9552], ["Ti", "2e", 0.7178, 0.25, 0.8303], ["Se", "2e", 0.921, 0.25, 0.6775], ["Se", "2e", 0.9312, 0.25, 0.0732], ["Se", "4f", 0.4789, 0.5085, 0.794]], "relaxed_in": "r²SCAN+rVV10", "before_relaxation": {"source": "a calculated one from the Alexandria database", "space_group": "P2_1/m", "cell": {"a": 6.962, "b": 7.139, "c": 9.955, "beta": 108.5}, "sites": [["Cs", "2e", 0.2345, 0.25, 0.4394], ["Pm", "2e", 0.2829, 0.25, 0.956], ["Ti", "2e", 0.7266, 0.25, 0.8366], ["Se", "2e", 0.9318, 0.25, 0.6862], ["Se", "2e", 0.936, 0.25, 0.0739], ["Se", "4f", 0.4888, 0.5063, 0.8002]]}}, "values": {"formation_energy_eV_per_atom": -1.709, "energy_above_hull_meV_per_atom": 17, "band_gap_eV": 1.99, "gap_is_direct": false, "least_direct_gap_eV": 2.03, "density_g_per_cm3": 4.8, "volume_Å3_per_atom": 31.68, "magnetic_order_without_4f_moments": "none", "dimensions_of_bonding": 3, "is_polar": false, "nearest_neighbours_Å": {"Ti–Se": 2.34, "Pm–Se": 2.98, "Cs–Se": 3.5}, "neighbours": {"Cs": "9 Se (8 at 3.50 to 3.85 and 1 at 4.48 Å) and 3 Ti (1 at 4.12 and 2 at 4.47 Å) [2 more Se at 4.98 Å]", "Pm": "8 Se (6 at 2.98 to 3.01 and 2 at 3.77 Å) and 2 Ti at 3.60 and 3.63 Å [1 more Se at 4.22 Å]", "Ti": "4 Se (1 at 2.34, 1 at 2.36 and 2 at 2.39 Å) and 2 Pm at 3.60 and 3.63 Å [TiSe₄ tetrahedron, angles 99 to 115°]", "Se1": "1 Ti at 2.36 Å, 1 Pm at 2.99 Å and 4 Cs (1 at 3.67, 2 at 3.74 and 1 at 4.48 Å)", "Se2": "1 Ti at 2.34 Å, 3 Pm (1 at 2.98 and 2 at 3.77 Å) and 1 Cs at 3.50 Å", "Se3": "1 Ti at 2.39 Å, 2 Pm at 2.99 and 3.01 Å and 2 Cs at 3.77 and 3.85 Å"}, "lowest_mixture_of_other_formulas": [{"formula": "Cs2TiSe3", "space_group": "Cmcm", "share_of_atoms": 0.429, "formation_energy_eV_per_atom": -1.516, "structure_is_by_analogy": true}, {"formula": "Pm2Se3", "space_group": "Pnma", "share_of_atoms": 0.357, "formation_energy_eV_per_atom": -2.23, "structure_is_from": "the Materials Project"}, {"formula": "TiSe2", "space_group": "P-3m1", "share_of_atoms": 0.214, "formation_energy_eV_per_atom": -1.304, "structure_is_from": "the Materials Project"}], "energy_above_that_mixture_meV_per_atom": 17}, "notes_on_the_results": {"notes": ["Through its 8 Se, Pm shares edges with 4 Pm and 4 Ti, and corners with 2 Pm. Through its 4 Se, Ti shares edges with 4 Pm. That count leaves out Cs.", "The formation energy is relative to bcc Cs, double hcp Pm, ω-Ti (lower in r²SCAN+rVV10 than its usual form) and trigonal Se.", "No moments survive from a start with parallel spins.", "The band gap is indirect, from a point near k = (0.33, 0, 0.25) to the zone-boundary point k = (0, 0, 0.5). The least direct gap lies at a point near k = (0.32, 0, 0.03). Here k is in the reciprocal axes of the conventional cell."], "on_the_method": {"known_error": "On compounds with a large volume per atom in our tests, it missed measured formation enthalpies by 0.06 eV per atom and volumes by 1.7% on average. Its competing phases and elements may have used any of our builds. Put on one zero, their energies agreed within 0.13 meV per atom in nine of ten, but about one magnetic run in fifty ended in another state."}}, "run_times": {"relaxation_and_ground_state": ["The learned potential PET-OMat, first guess at the structure, which DFT may not use (14 atoms): 7 s on 4 vCPUs (AMD EPYC).", "Our DFT code, r²SCAN+rVV10 single point (14 atoms, 24 k-points, spin-polarised): 47 s on 4 vCPUs (Intel Xeon).", "Our DFT code, r²SCAN+rVV10 single point (14 atoms, 90 k-points): 11 s on 16 vCPUs (Intel Xeon).", "Our DFT code, r²SCAN+rVV10 relaxation (14 atoms, 24 k-points, 6 steps): 19 s on 16 vCPUs (Intel Xeon).", "Our DFT code, r²SCAN+rVV10 single point with band energies, 3 runs (14 atoms, 24 k-points): from 13 s (bands at 38 k-points) to 24 s (bands at 77 k-points) on 16 vCPUs (Intel Xeon), summing to 50 s.", "Together these used 25 vCPU-minutes."]}}